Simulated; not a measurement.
{"formula": "Ni0.25Fe0.75TiO3", "space_group": "R-3", "property": "random alloy", "of": {"alloy": "Ni1-xFexTiO3", "x": 0.75}, "method": {"name": "r²SCAN+U (U = 2.5 eV on Fe, 2.4 eV on Ni and 1.4 eV on Ti) on a special quasirandom cell of 80 atoms, at 0 K and without the entropy of mixing; the gap is HSE06's without spin–orbit coupling, from that cell's highest filled level to its lowest empty one", "program": "The DFT code, and icet 4.0 for the arrangement", "known_error": "In our tests on 44 magnetic insulators of 3d metals, HSE06 missed the measured gap, mostly an edge of absorption, by 0.7 eV on average, and was usually too wide."}, "notes": ["The gap is that of one small arrangement, whose outermost levels may lie on a few atoms, so it can differ in a larger cell.", "In our tests two codes' mixing energies differed by up to 1.3 meV per atom, which here would be 0.03 eV in the interaction parameter.", "r²SCAN+U can choose the wrong magnetic order for an end member, or give one to a crystal that really has none.", "The cell holds only 4 Ni atoms, so it is a rough stand-in for a random alloy.", "The distances are means over each shared site's 6 nearest atoms.", "The formation energy is relative to Fe's fitted energy, Ni's fitted energy, Ti's fitted energy and O₂'s fitted energy.", "The TiO₂ on the hull lies 8 meV per atom below its usual form, which is in space group P4_2/mnm (COD 9001681)."], "caution": "Some of these results are doubtful; see the notes after them.", "values": {"band_gap_eV": 2.37, "mixing_energy_meV_per_atom": 2.2, "interaction_parameter_eV_per_shared_site": 0.06, "formation_energy_eV_per_atom": -2.563, "net_spin_moment_μB_per_atom": null, "mean_sizes_of_spin_moments_in_atomic_spheres_μB": {"Fe": 3.42, "Ni": 1.7}, "density_g_per_cm3": 4.83, "volume_Å3_per_atom": 10.49, "volume_above_vegards_law_percent": 0.0, "mean_nearest_neighbour_distances_Å": {"Ni–O": 2.1, "Fe–O": 2.14}}, "structure": {"cell": {"a": 5.085, "c": 14.058}, "sites": [[{"Ni": 0.25, "Fe": 0.75}, "6c", 0, 0, 0.1462], ["Ti", "6c", 0, 0, 0.3545], ["O", "18f", 0.0214, 0.7056, 0.2548]], "relaxed_in": "r²SCAN+U", "starting_structure": "one between the relaxed NiTiO3 and FeTiO3, both begun in the structure of NiTiO3, which is a measured one from the Crystallography Open Database"}, "ground_state": {"method": "r²SCAN+U", "program": "dft", "energy_above_hull_meV_per_atom": 2}, "notes_on_the_results": {"notes": ["Those differ slightly, which adds to the error of any difference between the runs, and can by itself fail a check.", "The cell's spins were started in the antiferromagnetic order that was found for FeTiO3, with its ions' orbitals filled as in the end members. No other start was tried, so a lower state may exist, and a real alloy's spins may be disordered. The mixing energy is taken from each end member's own lowest state, which for NiTiO3 is antiferromagnetic.", "The cell's net moment of 0.05 μB per atom doesn't count as a value, since it depends on how this one arrangement shares the atoms between the two directions of spin.", "The structure is the supercell's average, in NiTiO3's symmetry, and the atoms lie up to 0.07 Å from its sites. A learned potential took the relaxation's first steps, and DFT finished it.", "The lowest calculated mixture of competing phases rests on the fitted energy of Ni, with which that metal's compounds are usually off by 0.1 eV for each of its atoms, and seldom by over 0.3. Alloys and other metal-rich compounds of Ni are left out in r²SCAN+U, and one of them might lower the mixture."]}, "run_times": {"this_property": ["r²SCAN+U single point, 8 runs: from 5 s (10 atoms, 98 k-points, spin-polarised) to 11 s (20 atoms, 49 k-points, spin-polarised, light settings) on 4 vCPUs, summing to 67 s.", "r²SCAN+U single point, 7 runs (spin-polarised): from 6 s (20 atoms, 64 k-points, light settings) to 9 s (10 atoms, 8×8×8 k-mesh) on 16 vCPUs, summing to 54 s.", "r²SCAN+U relaxation (10 atoms, 98 k-points, spin-polarised, 7 steps): 17 s on 4 vCPUs (Intel Xeon Platinum 8488C).", "r²SCAN+U single point with band energies (20 atoms, 256 k-points, bands at 46 k-points, spin-polarised): 12 s on 16 vCPUs (AMD EPYC).", "r²SCAN+U single point with band energies, 2 runs (20 atoms, 256 k-points, spin-polarised): 3 s (bands at 31 k-points) and 3 s (bands at 30 k-points) on one H100 GPU.", "The learned potential PET-OMat, first guess at the structure, which DFT may not use (10 atoms): 6 s on 4 vCPUs (AMD EPYC).", "r²SCAN+U single point (10 atoms, 98 k-points, spin-polarised): 28 s on 4 vCPUs (Intel Xeon).", "r²SCAN+U search for the lowest filling of the orbitals, 3 runs (spin-polarised, light settings): from 81 s (20 atoms, 18 k-points) to 7.2 min (10 atoms, 25 k-points) on 4 vCPUs (Intel Xeon), summing to 13 min.", "r²SCAN+U single point, 14 runs: from 14 s (10 atoms, 100 k-points, light settings) to 2.0 min (10 atoms, 100 k-points, spin-polarised) on 4 vCPUs (Intel Xeon), summing to 12 min.", "r²SCAN+U single point, 15 runs (spin-polarised): from 13 s (20 atoms, 40 k-points, light settings) to 16 min (80 atoms, 48 k-points) on 16 vCPUs (Intel Xeon), summing to 22 min.", "r²SCAN+U relaxation, 7 runs (spin-polarised): from 55 s (10 atoms, 100 k-points, 9 steps) to 3.8 min (80 atoms, 12 k-points, 7 steps) on 16 vCPUs, summing to 13 min.", "r²SCAN+U single point with band energies, 4 runs (spin-polarised): from 23 s (20 atoms, 192 k-points, bands at 44 k-points) to 19 min (80 atoms, 48 k-points, bands at 40 k-points) on 16 vCPUs, summing to 36 min.", "The learned potential PET-OMat, relaxations of the shaken end members, with the choice of their supercell (80 atoms): 37 s on 4 vCPUs (AMD EPYC).", "icet and the learned potential PET-OMat, search for a special quasirandom structure, and its relaxation to start DFT from (80 atoms): 37 s on 4 vCPUs (AMD EPYC).", "HSE06 single point with band energies (80 atoms, 8 k-points, bands at 3 k-points, spin-polarised): 13 min on 32 vCPUs (Intel Xeon).", "Together these used 28 vCPU-hours and 6 s of an H100.", "Its runs, timed or not, include those on its pure end members."]}}